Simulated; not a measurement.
{"formula": "Ca2Pt6GeAs", "space_group": "Pmmn", "property": "plasma frequency and Fermi velocity", "method": {"name": "r²SCAN", "program": "The DFT code and BoltzTraP2 26.3.1", "known_error": "In our tests on 28 metals, its plasma frequencies missed the measured ones by 13% in the median and were mostly too high, most of all in the magnets Fe and FeSn, at 1.7 and 2.6 times the measured."}, "notes": ["BoltzTraP2 interpolated the bands from 648 irreducible k-points. The sums over the Fermi surface are at 300 K, without spin–orbit coupling. The plasma frequency is Drude's, unscreened. All electrons are taken to have one mean free path λ, which isn't calculated. Correlations that make electrons heavier are left out."], "structure": {"origin_choice": 2, "cell": {"a": 5.537, "b": 8.514, "c": 8.332}, "sites": [["Ca", "4e", 0.25, 0.5061, 0.2234], ["Pt", "4e", 0.25, 0.5024, 0.61], ["Pt", "4f", 0.0061, 0.25, 0.007], ["Pt", "4f", 0.4999, 0.25, 0.5083], ["Ge", "2a", 0.25, 0.25, 0.7631], ["As", "2b", 0.25, 0.75, 0.7603]], "relaxed_in": "r²SCAN", "starting_structure": "a calculated one from the Alexandria database"}, "values": {"plasma_frequency_eV": 3.53, "rms_fermi_velocity_1e5_m_per_s": 4.47, "resistivity_times_mean_free_path_1e-16_ohm_m2": 19.9, "lowest_plasma_frequency_eV": 3.24, "highest_plasma_frequency_eV": 3.95, "resistivity_times_mean_free_path_along_best_axis_1e-16_ohm_m2": 17.0, "resistivity_times_mean_free_path_along_worst_axis_1e-16_ohm_m2": 22.3}, "ground_state": {"method": "r²SCAN", "program": "dft", "energy_above_hull_meV_per_atom": 60, "magnetic_order": "none"}, "notes_on_the_results": {"notes": ["The plasma frequency is 3.95 eV along a, 3.35 along b and 3.24 along c, with a root mean square of 3.53. On their own k-mesh, these sums have 0.47 states per eV and atom at the Fermi level.", "The resistivity times λ is 17.0 × 10⁻¹⁶ Ω m² along a, 21.2 along b and 22.3 along c, with a harmonic mean of 19.9."]}, "run_times": {"this_property": ["r²SCAN single point with band energies, 8 runs (20 atoms, 128 k-points): from 39 s (bands at 48 k-points) to 2.6 min (bands at 320 k-points) on 16 vCPUs (Intel Xeon), summing to 9.8 min.", "BoltzTraP2, band interpolation and Boltzmann transport, 4 runs (20 atoms, 10 bands): from 5 s (48 irreducible k-points) to 13 s (648 irreducible k-points) on 4 vCPUs (AMD EPYC), summing to 33 s.", "Together these used 2.7 vCPU-hours."]}}